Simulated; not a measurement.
{"fragment": "CH3C(C)CH3", "formula": "C4H6", "face": "Al₃Ti(110)", "about": "Part of a network of reactions for the thermal atomic layer deposition of Al3Ti on itself. The slab was cut from the crystal at rev-vdW-DF2's lattice (a = 3.833, c = 8.610 Å), and is 8.1 Å thick, with its lowest 57% of atoms held and Al outermost. In rev-vdW-DF2 it had the lowest surface energy of 23 endings of 9 low-index faces that aren't polar, each in its smallest cell, at chemical potentials midway between those of the film's equilibria with its two neighbouring solids. In rev-vdW-DF2's tests of this slab with Cl, CO and an adatom, a finer k-mesh than the energies' moved an energy of adsorption by up to 0.03 eV (1.9%), a wider cell (where the site was the same) by 0.007 eV (0.5%), and more held layers by 0.07 eV (4.5%), where the percentages are of those energies' mean size.", "method": "Plane-wave PAW DFT. rev-vdW-DF2 made the structures and vibrations, from starts that learned potentials proposed, and r²SCAN+rVV10, optB88-vdW and RPBE are single points on those structures. optB88-vdW is close kin to rev-vdW-DF2, so their agreement shows little, and RPBE has no dispersion, so it binds large fragments too weakly. A star marks what is adsorbed. Each fragment is alone in its cell on a clean face, where a film that grows is crowded and rough. Energies are electronic, with no zero-point energy unless they say so. The slab is Al66Ti18, with its lowest 48 atoms held, in a cell of 1.40 nm² by 25 Å, with a dipole correction. Its k-mesh is 2×2 shifted for structures and 3×3 shifted for energies, which are extrapolated from a Gaussian smearing of 0.2 eV. Each energy had a search for lower electronic states. rev-vdW-DF2's also tested for a magnet, and the other methods have spin only where it found one. Free molecules and solids were relaxed in rev-vdW-DF2 too, in cells and meshes of their own, and each method has one cutoff for them and the slab. Atoms count as bonded within 1.22 times the sum of their covalent radii plus 0.1 Å, and hollows of different stacking aren't told apart. Wavenumbers are with the slab held still, so by the reduced mass the stretch of a bond to one of its atoms is too low, by up to about half where that atom is much the lighter.", "search": "The learned potential PET-MAD relaxed 112 starts, which were made by docking it at random sites. It then tried 64 changes to the lowest. Another learned potential relaxed 144 more starts. DFT relaxed 4 of the proposed structures.", "known_errors": ["Against 9 binding energies of H, O and small molecules on Ru, Rh and Ir, derived from measurements, the mean absolute error was 0.33 eV (29% of the mean size) in rev-vdW-DF2, 0.49 (43%) in r²SCAN+rVV10, 0.33 (29%) in optB88-vdW and 0.29 (25%) in RPBE. In rev-vdW-DF2, all of them were too strong. RPBE's error is mostly that of NH₃ and two alkanes, which it binds too weakly or not at all. In rev-vdW-DF2, 7 differences between them of over 0.2 eV (0.61 on average) were 25% off, and 100% had the right sign. So rev-vdW-DF2 missed our pass mark (0.2 eV and 25%, with differences under 50% off and 85% right in sign). Trends between faces are barely tested. No measured case had a halogen, a precursor or a large ligand, or was on Mo or a compound.", "A random 75 early fragments were searched again, about three times as hard and from another seed. In rev-vdW-DF2 that found a state over 0.1 eV lower (3% of a mean formation energy) in 6 of them, by at most 0.8 eV. The larger ones among them had had about 50 to 65 starts on PET-MAD, where later ones have 112."], "formation_energy_eV": {"reaction": "4 CH4(g) → CH3C(C)CH3* + 5 H2(g)", "rev-vdW-DF2": 3.36, "r²SCAN+rVV10": 3.83, "optB88-vdW": 3.26, "RPBE": 4.64, "range": "1.38 eV, 37% of their mean size (0.57 eV without RPBE)", "signs": "agree"}, "in_rev-vdW-DF2": {"bonded": "C to 2 Al and 1 Ti", "bonds_to_the_slab_Å": {"C1–Al(s)": [1.97, 1.97], "C1–Ti(s)": [2.32]}, "own_bonds_Å": {"C1–C2": 1.38, "C2–C3": 1.51, "C2–C7": 1.51}, "bader_charge_e": -1.55, "bader_charges_e": {"C1": -1.56, "C2": -0.03, "C3": 0.0, "C7": 0.0}, "work_function_eV": {"clean": 4.3, "with_it": 3.93}, "d_band_centre_of_the_bonded_atoms_when_clean_eV": 1.23, "largest_move_of_a_slab_atom_Å": 0.23, "wavenumbers_cm-1": "78 87 132 188 207 245 279 299 412 451 613 819 886 933 1021 1045 1168 1332 1343 1395 1398 1412 1424 1475 2898 2902 2957 2959 3003 3004", "poses_and_their_eV_above_it_on_the_structures_mesh": [["C to 2 Al and 1 Ti", 0.0], ["C to 2 Al and 1 Ti; C to 1 Al", 0.08]], "structure_Å": "C1 0.00 0.00 0.87; C2 0.00 0.90 1.91; C3 -1.25 1.30 2.64; H4 -1.23 2.35 2.97; H5 -1.33 0.68 3.56; H6 -2.16 1.13 2.04; C7 1.27 1.29 2.64; H8 1.25 2.34 2.97; H9 1.34 0.67 3.55; H10 2.17 1.12 2.03; Ti(s) 0.00 1.24 -1.09; Al(s) -1.50 -1.02 0.08; Al(s) 1.50 -1.02 0.08"}, "run_times": ["a search for a fragment's poses with the learned potential PET-MAD (94 atoms): 578 s on 16 vCPUs (AMD EPYC).", "relaxations with a learned potential, and not DFT (94 atoms): 22 s on one shared H100.", "rev-vdW-DF2 relaxation of a slab, 5 runs (84 to 94 atoms): 22 to 185 s each on 16 vCPUs (AMD EPYC, Intel Xeon).", "rev-vdW-DF2 single point on a slab, with a search for lower electronic states, 4 runs (84 to 94 atoms): 16 to 711 s each on 16 vCPUs (AMD EPYC, Intel Xeon).", "r²SCAN+rVV10 single point on a slab, with a search for lower electronic states, 2 runs (84 to 94 atoms): 87 to 97 s each on 16 vCPUs (AMD EPYC).", "optB88-vdW single point on a slab, with a search for lower electronic states, 2 runs (84 to 94 atoms): 23 to 37 s each on 16 vCPUs (AMD EPYC).", "RPBE single point on a slab, with a search for lower electronic states, 2 runs (84 to 94 atoms): 21 to 29 s each on 16 vCPUs (AMD EPYC).", "rev-vdW-DF2 force constants of an adsorbate by finite differences in the DFT code, 2 runs (94 atoms): 542 to 1,106 s each on 16 vCPUs (Intel Xeon)."]}